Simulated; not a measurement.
{"formula": "C18H14ClN3", "space_group": "P-1", "property": "Bader charges", "method": {"name": "r²SCAN+rVV10, with Bader's analysis of the density", "program": "our DFT code", "known_error": "In our tests on over 100 crystals, our DFT code's and VASP's mean charges of an element differed by 0.01 e in the median, and by about 0.3 e at most, in perchlorates, where our DFT code's match a calculation with all the electrons."}, "notes": ["Sites are numbered by element in the order of the structure's list, and are given only where an element's atoms differ by 0.05 e or more.", "A Bader charge is not an oxidation state: in a salt it's usually smaller, and in an alloy it also counts how the atoms share the space.", "Our own script averages the atoms' charges, and gives any maximum of the density on a bond between two like atoms of a non-metal or metalloid to those atoms.", "The remaining notes are on the crystal's structure and ground state.", "In a crystal of molecules, the gap in r²SCAN+rVV10 was typically 35 to 45% narrower than by G₀W₀ in our tests."], "values": {"mean_charges_e": {"C": 0.16, "H": 0.09, "N": -1.33, "Cl": -0.3}, "charges_of_unlike_sites_e": {"C1": 0.0, "C2": 0.36, "C3": -0.01, "C4": -0.03, "C5": -0.03, "C6": 0.96, "C7": 0.01, "C8": -0.04, "C9": -0.03, "C10": 0.37, "C11": 0.01, "C12": 0.02, "C13": 0.54, "C14": 0.43, "C15": -0.04, "C16": 0.44, "C17": 0.01, "C18": -0.01, "H1": 0.1, "H2": 0.02, "H3": 0.04, "H4": 0.08, "H5": 0.04, "H6": 0.07, "H7": 0.06, "H8": 0.05, "H9": 0.07, "H10": 0.1, "H11": 0.06, "H12": 0.05, "H13": 0.08, "H14": 0.51}, "mean_basin_volumes_Å3": {"C": 10.3, "H": 6.4, "N": 13.2, "Cl": 31.4}}, "structure": {"cell": {"a": 9.293, "b": 9, "c": 9.41, "alpha": 90.49, "beta": 108.14, "gamma": 100.33}, "sites": [["C", "2i", 0.0065, 0.3109, 0.0829], ["C", "2i", 0.108, 0.8159, 0.8937], ["C", "2i", 0.1175, 0.9123, 0.23], ["C", "2i", 0.1419, 0.8584, 0.7658], ["C", "2i", 0.1501, 0.8896, 0.3817], ["C", "2i", 0.2273, 0.8939, 0.1633], ["C", "2i", 0.2337, 0.4142, 0.7907], ["C", "2i", 0.2573, 0.991, 0.803], ["C", "2i", 0.2893, 0.8488, 0.4593], ["C", "2i", 0.2945, 0.0276, 0.9549], ["C", "2i", 0.2953, 0.5219, 0.9109], ["C", "2i", 0.2926, 0.4252, 0.6702], ["C", "2i", 0.3899, 0.8303, 0.3808], ["C", "2i", 0.3981, 0.156, 0.0455], ["C", "2i", 0.4073, 0.2206, 0.1832], ["C", "2i", 0.4138, 0.6386, 0.9065], ["C", "2i", 0.4113, 0.5392, 0.6642], ["C", "2i", 0.4739, 0.6488, 0.7845], ["H", "2i", 0.0114, 0.9461, 0.1657], ["H", "2i", 0.0427, 0.6304, 1.0166], ["H", "2i", 0.0474, 0.3921, 0.1802], ["H", "2i", 0.0672, 0.9047, 0.4374], ["H", "2i", 0.1069, 0.272, 0.0689], ["H", "2i", 0.0872, 0.7976, 0.6576], ["H", "2i", 0.1425, 0.3205, 0.7903], ["H", "2i", 0.2537, 0.513, 1.0065], ["H", "2i", 0.3058, 0.0567, 0.7278], ["H", "2i", 0.3205, 0.8305, 0.5777], ["H", "2i", 0.3355, 0.1811, 0.251], ["H", "2i", 0.4523, 0.5448, 0.5684], ["H", "2i", 0.4994, 0.7968, 0.4364], ["H", "2i", 0.4652, 0.7894, 0.0985], ["N", "2i", 0.2016, 0.9196, 0.0094], ["N", "2i", 0.3602, 0.8517, 0.235], ["N", "2i", 0.494, 0.7579, 0.0076], ["Cl", "2i", 0.2127, 0.2879, 0.5194]], "relaxed_in": "r²SCAN+rVV10", "starting_structure": "a measured one from the Crystallography Open Database"}, "ground_state": {"method": "r²SCAN+rVV10", "program": "our DFT code", "energy_above_hull_meV_per_atom": 230, "magnetic_order": "none"}, "notes_on_the_results": {"notes": ["The basins leave out 6% of the cell, where the density is under 0.001 electrons per bohr³."]}, "run_times": {"this_property": ["Our DFT code, r²SCAN+rVV10 single point with Bader charges (72 atoms, 60 k-points): 27 s on 16 vCPUs (AMD EPYC)."]}}